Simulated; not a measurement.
{"formula": "Cd3BeS4", "space_group": "I-42m", "property": "doping limits", "method": {"name": "r²SCAN supercells of the charged native defects, at one k-point, corrected for their size, and set against HSE06's band edges", "program": "VASP 6.6.1, with our DFT code for the band edges and the permittivity, and pydefect 0.10.1 for the correction", "known_error": "Where two crystals' limits differed by 0.75 eV or more, the one with the lower value had reached the higher measured carrier density in 26 of 26 p-type pairs, mostly against three oxides, and 36 of 47 n-type ones, and in wide gaps the limits can be too hopeful by 0.7 eV or more."}, "notes": ["The limits are from vacancies of Cd, Be and S; interstitial Cd, Be and S; the antisites S on Cd, S on Be, Cd on S and Be on S. Net charges are in brackets, with any spin. With its electrons paired, each is taken at its usual charges, or, if it has none, at growing charges of both signs, up to one that is too great for it, and beyond 4 only as far as its ions' full charges lead. Unpaired electrons are tried where one of those states has a level for them. A listed state needn't be the defect's stable one anywhere in the gap, and at a high charge may include carriers that the host traps beside it. The supercell has 48 atoms, and its images lie 10.5 Å apart. There, at one mean-value k-point, away from Γ, VASP relaxed 58 defect structures with PBEsol, and then, with r²SCAN, each defect's best at each charge that it held. A relaxation stops, often at its first step in the second functional, once it is predicted to gain under 4 meV more in the first or 8 meV in the second, and that gain is counted. One that runs out of steps may have up to 50 meV left. The size correction (after Kumagai and Oba) uses a static permittivity of 8.9 to 9.2 by axis.", "A limit is the Fermi level at which the first of these native defects costs nothing, and says nothing of whether a dopant dissolves or is shallow.", "The remaining notes are on the crystal's structure and ground state.", "The gap in r²SCAN is typically 20 to 30% too narrow, by our tests."], "caution": "Some of these results are doubtful; see the notes after them.", "values": {"host_band_gap_eV": 2.71, "p_type_limit_above_valence_band_eV": null, "n_type_limit_below_conduction_band_eV": -0.34, "growth_for_these_limits": "the best for each doping"}, "structure": {"cell": {"a": 5.634, "c": 11.119}, "sites": [["Cd", "2a", 0, 0, 0], ["Cd", "4d", 0, 0.5, 0.25], ["Be", "2b", 0, 0, 0.5], ["S", "8i", 0.2186, 0.2186, 0.3887]], "relaxed_in": "r²SCAN", "starting_structure": "a calculated one from the Alexandria database"}, "ground_state": {"method": "r²SCAN", "program": "our DFT code", "energy_above_hull_meV_per_atom": 32, "magnetic_order": "none"}, "notes_on_the_results": {"notes": ["Aligned by the mean electrostatic potential, HSE06's valence-band top lies 0.39 eV below r²SCAN's, and its conduction-band bottom 0.16 eV above r²SCAN's, whose gap is 2.15 eV with the supercell's settings. The chemical potentials are bounded by the crystal's competing phases, calculated in our DFT code with r²SCAN at 0 K. Any lower form of its own formula is ignored. These energies put the crystal 32 meV per atom above its competing phases of other formulas, so it is taken as level with them, which narrows the chemical potentials' range or fixes them.", "p-type limit: not settled, since the atoms didn't settle around one form of Be on S (4+), which might pin first. The structures that did settle put it at 0.06 eV or more, counted from the valence-band top into the gap. With the Fermi level at that value, interstitial Be (2+) costs nothing. This is with chemical potentials, counted from the elements at 0 K, of −1.62 eV for Cd, −2.44 eV for Be and 0.00 eV for S, in equilibrium with elemental S, solid BeS from the Materials Project and solid CdS from the Materials Project.", "In that growth, with the Fermi level at the valence-band top, the formation energies, in the order in which the donors would pin it, are −0.13 eV for interstitial Be (2+), 0.25 eV for the S vacancy (2+), 0.96 eV for S on Cd (3+, spin 1/2), 0.64 eV for interstitial Cd (2+), 0.72 eV for S on Cd (2+), 1.63 eV for Be on S (4+), 1.46 eV for S on Be (3+, spin 1/2), 1.94 eV for S on Be (4+), 1.14 eV for S on Be (2+), 2.55 eV for Cd on S (4+), 2.43 eV for Cd on S (3+, spin 1/2), 2.48 eV for Be on S (3+, spin 1/2), 1.95 eV for Cd on S (2+), 1.16 eV for S on Cd (+, spin 1/2), 2.52 eV for Be on S (2+), 1.48 eV for S on Be (+, spin 1/2), 3.78 eV for Cd on S (+, spin 1/2) and 4.69 eV for Be on S (+, spin 1/2). Where a defect costs more at a greater charge, by these energies it never takes that charge with the Fermi level in the gap. Interstitial Be (2+) has 4 S at 2.17 Å.", "n-type limit: −0.34 eV, counted from the conduction-band bottom into the gap, and so inside the band. Only with the Fermi level there would the Cd vacancy (2−) cost nothing. In a gap this wide, the error in that edge leaves it open whether n-type doping is hindered. This is with chemical potentials, counted from the elements at 0 K, of 0.00 eV for Cd, −0.82 eV for Be and −1.62 eV for S, in equilibrium with elemental Cd, solid BeS from the Materials Project and solid CdS from the Materials Project.", "In that growth, with the Fermi level at the conduction-band bottom, the formation energies, in the order in which the acceptors would pin it, are 0.68 eV for the Cd vacancy (2−), 0.87 eV for the Be vacancy (2−), 1.96 eV for the S vacancy (2−), 1.42 eV for the S vacancy (−, spin 1/2), 6.08 eV for Be on S (4−), 4.58 eV for Be on S (3−, spin 1/2), 6.28 eV for S on Be (4−), 6.51 eV for Cd on S (4−), 5.00 eV for Cd on S (3−, spin 1/2), 3.50 eV for interstitial S (2−), 3.52 eV for Cd on S (2−), 5.32 eV for S on Be (3−, spin 1/2), 4.05 eV for S on Be (2−), 2.28 eV for the Cd vacancy (−, spin 1/2), 4.63 eV for Be on S (2−), 2.74 eV for the Be vacancy (−, spin 1/2), 2.84 eV for Cd on S (−, spin 1/2), 3.86 eV for interstitial S (−, spin 1/2), 4.18 eV for Be on S (−, spin 1/2) and 4.83 eV for S on Be (−, spin 1/2). Where a defect costs more at a greater charge, by these energies it never takes that charge with the Fermi level in the gap. Around the Cd vacancy (2−), its 4 nearest S (at first 2.56 Å away) move about 0.05 Å inwards.", "HSE06 often falls short in a gap this wide. DD-RSH-CAM, a hybrid whose exact exchange follows the crystal's screening in r²SCAN, puts the band edges 3.2 eV apart, by our DFT code and without spin–orbit coupling. With its edges in place of HSE06's, the same defects would give an n-type limit of −0.13 eV. In our tests on four oxides and nitrides, published n-type limits lay within about 0.2 eV of DD-RSH-CAM's, and three p-type ones between the two hybrids'.", "S on Cd (4+) is left out, since it doesn't hold that charge here, and takes electrons from the valence band or from distant atoms. Whether a defect holds a charge was tested only in PBEsol or r²SCAN, so a state that is left out might be held with the Fermi level between r²SCAN's band edge and HSE06's. A hole or an electron in a wide orbital that is made of a band's own states is taken to move with that band's edge from r²SCAN to HSE06. The formation energies above include that change, which is 0.39 eV for the Be vacancy (−, spin 1/2)."]}, "run_times": {"this_property": ["Our DFT code, r²SCAN single point (8 atoms, 75 k-points): 5 s on 4 vCPUs (AMD EPYC 9R45).", "Our DFT code, HSE06 single point with band energies (8 atoms, 75 k-points, bands at 2 k-points): 43 s on 16 vCPUs (Intel Xeon).", "Our DFT code, r²SCAN single point with band energies (8 atoms, 5×5×5 k-mesh, bands at 4 k-points): 8 s on 4 vCPUs (Intel Xeon Platinum 8175M).", "Our DFT code, r²SCAN DFPT Γ-point phonons, permittivity and Born charges with their ground state (8 atoms, 5×5×5 k-mesh, further k-points of its own for the field's response): 28 s on 16 vCPUs (AMD EPYC).", "pydefect, finite-size charge corrections, 96 runs: 2 to 4 s each on 4 vCPUs (AMD EPYC), summing to 4.2 min.", "Our DFT code, r²SCAN DFPT permittivity and Born charges with their ground state (8 atoms, 5×5×5 k-mesh, further k-points of its own for the field's response): 15 s on 16 vCPUs (AMD EPYC).", "Our DFT code, RPA@r²SCAN dielectric matrix at one q-point with its ground state (8 atoms, 4 k-points, 736 empty bands, 150 eV screening cutoff): 9 s on 16 vCPUs (AMD EPYC).", "Our DFT code, DD-RSH-CAM single point (8 atoms, 75 k-points): 22 s on 16 vCPUs (AMD EPYC).", "Our DFT code, DD-RSH-CAM's screened stand-in single point with band energies (8 atoms, 75 k-points, bands at 2 k-points): 50 s on 16 vCPUs (Intel Xeon).", "Its runs, timed or not, include those on the perfect crystal, and any on an element, but not those behind its hull of competing phases."]}}